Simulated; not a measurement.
{"formula": "La8Ir3AsTe4", "space_group": "R-3m", "property": "plasma frequency and Fermi velocity", "method": {"name": "r²SCAN+rVV10", "program": "The DFT code and BoltzTraP2 26.3.1", "known_error": "In our tests on 28 metals, its plasma frequencies missed the measured ones by 13% in the median and were mostly too high, most of all in the magnets Fe and FeSn, at 1.7 and 2.6 times the measured."}, "notes": ["BoltzTraP2 interpolated the bands from 146 irreducible k-points. The sums over the Fermi surface are at 300 K, without spin–orbit coupling. The plasma frequency is Drude's, unscreened. All electrons are taken to have one mean free path λ, which isn't calculated. Correlations that make electrons heavier are left out.", "These are the figures of the magnetic order that is given, and can change much with that order."], "caution": "The crystal's structure or ground state is in some doubt; see the notes after the results.", "structure": {"cell": {"a": 8.651, "c": 22.64}, "sites": [["La", "6c", 0, 0, 0.2377], ["La", "18h", 0.1611, 0.8389, 0.0965], ["Ir", "9d", 0.5, 0, 0.5], ["As", "3b", 0, 0, 0.5], ["Te", "3a", 0, 0, 0], ["Te", "9e", 0.5, 0, 0]], "relaxed_in": "r²SCAN+rVV10", "starting_structure": "a calculated one from the Alexandria database"}, "values": {"plasma_frequency_eV": 2.21, "rms_fermi_velocity_1e5_m_per_s": 3.25, "resistivity_times_mean_free_path_1e-16_ohm_m2": 34.7, "lowest_plasma_frequency_eV": 1.89, "highest_plasma_frequency_eV": 2.74, "resistivity_times_mean_free_path_along_best_axis_1e-16_ohm_m2": 24.7, "resistivity_times_mean_free_path_along_worst_axis_1e-16_ohm_m2": 43.4, "spin_polarisation_of_current_percent": -3}, "ground_state": {"method": "r²SCAN+rVV10", "program": "dft", "energy_above_hull_meV_per_atom": 33, "magnetic_order": "ferromagnetic", "kind_of_order_is_decided_in_this_method": false}, "notes_on_the_results": {"notes": ["The plasma frequency is 1.89 eV in the ab plane and 2.74 along c, with a root mean square of 2.21.", "The resistivity times λ is 43.4 × 10⁻¹⁶ Ω m² in the ab plane and 24.7 along c, with a harmonic mean of 34.7.", "The mean plasma frequency is 1.54 eV for the majority spin and 1.59 eV for the minority spin, which add in squares. In these sums the two spins have 0.26 and 0.28 states per eV and atom, with root-mean-square velocities of 3.24 and 3.26 × 10⁵ m/s. With one relaxation time, the current's spin polarisation is 3%, in favour of the minority spin.", "The remaining notes are on the crystal's structure and ground state.", "The magnetic order is undecided, since a rougher run with opposed spins, which are slight within the atomic spheres, ended near or below parallel spins and wasn't followed up. DFT often gives a metal weak moments that the real one lacks, so this one's may not be real."]}, "run_times": {"this_property": ["r²SCAN+rVV10 single point with band energies, 5 runs (16 atoms, 448 k-points, spin-polarised): from 63 s (bands at 28 k-points) to 4.6 min (bands at 320 k-points) on 16 vCPUs (AMD EPYC), summing to 14 min.", "BoltzTraP2, band interpolation and Boltzmann transport, 3 runs (16 atoms, 13 bands): from 3 s (28 irreducible k-points) to 3 s (146 irreducible k-points) on 4 vCPUs (AMD EPYC), summing to 9 s.", "Together these used 3.7 vCPU-hours."]}}